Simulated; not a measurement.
{"formula": "BaAu2Ge2", "space_group": "P4/nmm", "property": "electric field gradients and quadrupole couplings", "method": {"name": "r²SCAN", "program": "dft", "known_error": "In our tests on 74 crystals, 83 quadrupole couplings of various elements lay typically 10% from the measured ones, and within 25% four times in five, though small ones can be far off."}, "notes": ["Spin–orbit coupling is left out, which can move the gradients at and beside Au. In our tests it moved some heavy elements' by next to nothing, and Bi's in Bi₂Se₃ by over half."], "caution": "Some of these results are doubtful; see the notes after them.", "structure": {"origin_choice": 2, "cell": {"a": 4.627, "c": 10.624}, "sites": [["Ba", "2c", 0.25, 0.25, 0.2491], ["Au", "2a", 0.75, 0.25, 0], ["Au", "2c", 0.25, 0.25, 0.6232], ["Ge", "2b", 0.75, 0.25, 0.5], ["Ge", "2c", 0.25, 0.25, 0.8735]], "relaxed_in": "r²SCAN", "starting_structure": "a calculated one from the Open Quantum Materials Database"}, "values": {"sites": null}, "ground_state": {"method": "r²SCAN", "program": "dft", "energy_above_hull_meV_per_atom": 8, "magnetic_order": "none"}, "notes_on_the_results": {"notes": ["The gradients are for atoms at rest. Vzz is the tensor's principal value of largest size, in 10²¹ V/m², and η its asymmetry. C_Q is the size of eQVzz/h, for ¹⁹⁷Au, which has spin 3/2 and Q = +547 mb (Stone, IAEA, INDC(NDS)-0833, 2021). A site's number counts its element's sites in the structure's order. None is given as a value, since a gradient at Au didn't settle.", "At Au1, Vzz = −1.42 along c and η = 0, so ¹⁹⁷Au has C_Q = 18.8 MHz and its NQR line at 9.38 MHz. A coarser mesh of k-points changes it by 7%.", "The gradient at Au2 didn't settle, since its Vzz of about −0.23 changes by 0.36 on a coarser mesh of k-points.", "By Löwdin's projections, Au1's d orbitals hold 9.61 electrons, and dxy + dx²−y² − (dxz + dyz)/2 − dz² is +0.01, with z along the axis of Vzz. These counts move charge from anions to cations, so they compare only between sites with like neighbours, and to about 0.03 electron. A positive imbalance makes Vzz more positive, but uneven p orbitals, which aren't counted, often outweigh it.", "Vzz at other sites: Ba +2.14, Ge1 −8.47, Ge2 +2.34.", "At another element's site that isn't called unsure, a coarser mesh of k-points may change the gradient by up to a quarter, or by 0.04 × 10²¹ V/m² where it is small.", "The remaining notes are on the crystal's structure and ground state.", "Learned potentials relaxed some other structures of this formula and put them higher, and DFT didn't calculate them, so one may still be lower."]}, "run_times": {"this_property": ["r²SCAN single point with electric field gradients (10 atoms, 1,690 k-points, 800 eV cutoff): 54 s on 16 vCPUs (AMD EPYC).", "r²SCAN single point with electric field gradients (10 atoms, 784 k-points, 800 eV cutoff): 76 s on 4 vCPUs (AMD EPYC).", "r²SCAN single point (10 atoms, 384 k-points): 25 s on 4 vCPUs (AMD EPYC).", "Together these used 21 vCPU-minutes."]}}